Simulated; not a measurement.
{"material": "amorphous Ta₈₆Hf₁₄ oxide", "family": "optical oxide films and glasses", "design": {"base": "Ta", "second": "Hf", "second_percent": 14, "third": null, "third_percent": 0, "fourth": null, "fourth_percent": 0}, "nominal_atomic_percent": {"Hf": 4.08, "O": 70.85, "Ta": 25.07}, "method": "One cell of this glass, which learned potentials quenched from the melt and DFT then relaxed. One cell's values scatter about the glass's. Springs kept the hot anions from pairing. So fast a quench leaves more disorder than a real glass has, and the composition may really crystallise or unmix. VASP then calculated the cells in r²SCAN+rVV10 at one k-point, without spin. A cell counts as relaxed if no force is over 0.15 eV/Å. A learned potential proposes how the ions follow a strain or a field, and directions in which it slides are pinned. That can leave one cell's modulus a fifth too high. The moduli are Voigt's averages, an upper bound. Neighbours are counted within 1.32 times the cation's usual distance to its three nearest anions, and their means are over the cations. The mean bond length averages each kind of bond's median. The formation energy is from the elements' crystals and molecules, whose runs had their own cutoff and k-meshes, with no correction. The electrons' responses are plain r²SCAN's. The spectrum is of independent electrons on a finer mesh, with the empty bands raised by HSE06's shift. Tauc's line is fitted where α is 30,000 to 200,000 per cm, and no gap is given where it ends well below the cells' lowest transitions. The index is at 633 nm, from ε∞ in a finite field, with that spectrum's dispersion.", "check_against_measurements": {"summary": "Against measurements on dense films and bulk glasses of oxides and oxynitrides, this method's mean error, and its root-mean-square error in a change, were: density 1% low and 5% (45 cases); Young's modulus 18% low and 21% (29 cases); index 1% high and 3% (34 cases); dielectric constant κ 3% low and 37% (76 cases); Tauc gap 13% low and 23% (31 cases, and 1 with no value). Over amorphous materials of all sorts, they were 1% high and 2% for 50 bond lengths, and 1% high and 13% for 53 coordination numbers. No formation energy or thermal conductivity was compared.", "properties": {"density": {"bar": "met", "least_change_taken_as_resolved": "12%"}, "Young's modulus": {"bar": "missed, with an error in a change of 21% (23% among films), against a bar of 11% and 64% for predicting no change", "least_change_taken_as_resolved": "26%"}, "refractive index": {"bar": "missed, with an error in a change of 4.1% among films, against a bar of 3.5% and 19% for predicting no change", "least_change_taken_as_resolved": "7%"}, "dielectric constant κ": {"bar": "missed, with an error in a change of 37% (45% among films), against a bar of 15% and 90% for predicting no change", "least_change_taken_as_resolved": "57%"}, "Tauc gap": {"bar": "missed, with an error in a change of 23%, against a bar of 9% and 39% for predicting no change", "least_change_taken_as_resolved": "26%"}, "mean bond length": {"bar": "missed, with an error in a change of 2.7% among films, against a bar of 2% and 22% for predicting no change", "least_change_taken_as_resolved": "4%"}, "mean coordination number": {"bar": "missed, with an error in a change of 13% (15% among films), against a bar of 10% and 69% for predicting no change", "least_change_taken_as_resolved": "17%"}}}, "atoms_in_the_cell": {"Hf": 4, "O": 68, "Ta": 24}, "density_g_per_cm3": 7.137, "youngs_modulus_gpa": 85.521, "mean_coordination": 5.643, "mean_bond_length_angstrom": 1.972, "formation_energy_ev_per_atom": -3.105, "static_dielectric_constant": 16.772, "refractive_index": 2.03, "tauc_gap_ev": 4.789, "bulk_modulus_gpa": 64.101, "shear_modulus_gpa": 33.468, "electronic_dielectric_constant": 3.961, "hse06_gap_between_levels_at_gamma_ev": 4.76, "failures": [], "structure_from_the_learned_potential": {"cubic_cell_side_angstrom": 11.339, "positions_angstrom": {"Hf": [[5.251, 2.01, 9.073], [6.296, 5.103, 7.867], [9.263, 10.546, 3.938], [1.674, 8.989, 9.979]], "O": [[2.31, 3.338, 3.004], [7.118, 7.269, 7.867], [8.351, 5.069, 7.611], [9.553, 3.054, 9.537], [7.518, 6.354, 2.862], [5.14, 10.533, 0.57], [10.889, 6.167, 7.123], [0.599, 4.541, 10.793], [6.503, 0.748, 9.915], [5.193, 1.107, 7.122], [1.927, 3.298, 5.916], [3.302, 8.405, 11.01], [4.636, 3.624, 7.598], [3.503, 8.183, 5.218], [2.126, 10.095, 8.469], [5.842, 5.584, 9.626], [4.417, 8.502, 7.952], [7.932, 2.989, 5.875], [8.471, 7.022, 5.715], [2.897, 10.522, 2.064], [0.031, 0.105, 8.17], [5.691, 6.861, 0.487], [0.031, 7.818, 1.291], [3.972, 4.131, 4.708], [8.601, 3.915, 3.324], [10.056, 6.301, 3.187], [1.961, 10.919, 10.887], [0.941, 2.038, 9.845], [9.406, 6.862, 9.456], [2.686, 1.506, 7.536], [4.577, 4.453, 1.846], [4.904, 6.107, 6.752], [10.826, 1.277, 0.463], [10.533, 3.339, 7.1], [3.342, 5.461, 10.782], [2.361, 7.135, 8.506], [4.306, 10.557, 4.409], [6.146, 9.089, 10.129], [11.162, 9.53, 10.741], [10.273, 8.587, 4.082], [9.313, 11.165, 9.829], [1.496, 8.893, 3.596], [9.201, 1.204, 3.551], [8.752, 9.036, 11.231], [1.695, 6.223, 3.152], [10.34, 10.416, 2.205], [5.031, 3.243, 10.609], [8.715, 1.133, 7.616], [6.93, 3.171, 8.496], [7.082, 0.502, 4.714], [9.244, 6.441, 0.706], [3.689, 0.971, 9.968], [9.727, 10.762, 5.857], [6.102, 9.812, 6.422], [4.3, 1.654, 4.819], [9.813, 3.794, 0.931], [8.215, 0.004, 0.713], [4.479, 8.39, 2.304], [7.695, 10.11, 8.435], [7.054, 4.517, 0.743], [2.177, 5.896, 6.003], [3.908, 1.708, 1.617], [0.237, 4.638, 4.804], [0.613, 7.178, 10.233], [7.831, 9.166, 3.675], [6.184, 2.625, 3.251], [1.632, 4.525, 8.316], [9.81, 8.781, 7.676]], "Ta": [[5.542, 0.05, 5.574], [3.535, 0.177, 0.613], [0.509, 4.563, 6.72], [10.094, 10.912, 0.444], [3.664, 2.647, 6.309], [2.043, 4.705, 4.234], [7.891, 2.391, 4.109], [10.821, 2.989, 10.861], [8.528, 5.008, 1.748], [6.225, 8.855, 8.107], [3.416, 7.161, 6.815], [10.076, 7.714, 11.002], [5.254, 4.924, 0.018], [9.237, 6.962, 7.558], [0.246, 7.515, 3.041], [8.59, 7.446, 3.936], [7.529, 10.638, 10.404], [1.845, 0.624, 8.997], [9.695, 10.779, 7.741], [3.34, 9.221, 3.541], [1.796, 5.666, 9.804], [8.698, 2.977, 7.725], [4.322, 3.032, 2.992], [4.949, 8.513, 0.424]]}}, "structure_relaxed_by_dft": {"cubic_cell_side_angstrom": 11.265, "positions_angstrom": {"Hf": [[5.112, 2.012, 8.926], [6.278, 5.091, 7.767], [9.11, 10.506, 3.934], [1.663, 8.918, 9.873]], "O": [[2.321, 3.315, 2.963], [7.107, 7.222, 7.86], [8.334, 5.004, 7.561], [9.482, 3.02, 9.515], [7.357, 6.261, 2.892], [5.176, 10.451, 0.657], [10.853, 6.082, 7.08], [0.618, 4.516, 10.785], [6.403, 0.756, 9.752], [5.249, 1.181, 6.928], [1.929, 3.193, 5.855], [3.302, 8.389, 10.91], [4.662, 3.679, 7.447], [3.39, 8.143, 5.191], [2.127, 10.039, 8.37], [5.782, 5.565, 9.519], [4.385, 8.459, 7.886], [7.83, 2.948, 5.861], [8.384, 6.982, 5.72], [2.831, 10.417, 2.022], [0.063, 0.144, 8.116], [5.71, 6.818, 0.457], [11.263, 7.784, 1.288], [3.989, 4.099, 4.667], [8.604, 3.929, 3.354], [9.923, 6.259, 3.163], [1.902, 10.857, 10.8], [0.952, 2.045, 9.81], [9.35, 6.731, 9.422], [2.886, 1.613, 7.667], [4.563, 4.457, 1.819], [4.931, 6.129, 6.622], [10.795, 1.285, 0.549], [10.459, 3.261, 7.064], [3.332, 5.482, 10.747], [2.331, 7.1, 8.452], [4.33, 10.416, 4.319], [6.073, 9.067, 10.06], [11.063, 9.467, 10.636], [10.11, 8.539, 4.077], [9.255, 11.181, 9.796], [1.377, 8.896, 3.624], [9.281, 1.241, 3.593], [8.664, 9.016, 11.134], [1.673, 6.228, 3.153], [10.192, 10.317, 2.198], [4.892, 3.232, 10.466], [8.627, 1.09, 7.573], [6.85, 3.15, 8.466], [7.131, 0.41, 4.537], [9.075, 6.478, 0.746], [3.724, 0.85, 9.952], [9.628, 10.643, 5.847], [6.1, 9.796, 6.402], [4.271, 1.602, 4.673], [9.757, 3.817, 0.96], [8.138, 0.066, 0.73], [4.335, 8.213, 2.295], [7.709, 10.006, 8.419], [7.011, 4.435, 0.702], [2.193, 5.788, 5.975], [3.927, 1.681, 1.578], [0.232, 4.567, 4.76], [0.595, 7.128, 10.178], [7.675, 9.102, 3.628], [6.198, 2.613, 3.199], [1.652, 4.457, 8.283], [9.822, 8.699, 7.698]], "Ta": [[5.562, 0.037, 5.432], [3.547, 0.157, 0.591], [0.53, 4.461, 6.688], [10.027, 10.858, 0.444], [3.716, 2.642, 6.191], [2.029, 4.683, 4.195], [7.903, 2.387, 4.088], [10.757, 2.972, 10.84], [8.443, 4.998, 1.762], [6.196, 8.801, 8.082], [3.402, 7.12, 6.761], [9.989, 7.676, 10.932], [5.24, 4.888, 11.25], [9.206, 6.887, 7.528], [0.178, 7.484, 3.048], [8.438, 7.395, 3.929], [7.446, 10.629, 10.356], [1.852, 0.624, 8.969], [9.646, 10.692, 7.725], [3.234, 9.149, 3.488], [1.788, 5.624, 9.759], [8.618, 2.93, 7.727], [4.333, 3.012, 2.944], [4.927, 8.449, 0.46]]}}, "run_times": ["melt and quench on the learned potential PET-MAD-S 1.6 (with VASP's single points, to correct its pressure), 5 runs (96 to 103 atoms): 7,028 to 13,793 s each on 4 vCPUs (AMD EPYC).", "r²SCAN+rVV10 relaxation in VASP, 6 runs (96 to 103 atoms): 647 to 2,172 s each on 16 vCPUs (AMD EPYC, Intel Xeon).", "r²SCAN response to a field in VASP, 4 runs (96 to 103 atoms): 2,270 to 3,712 s each on 16 vCPUs (AMD EPYC).", "r²SCAN+rVV10 force constants in VASP, 4 runs (96 to 103 atoms): 727 to 1,064 s each on 16 vCPUs (AMD EPYC, Intel Xeon).", "r²SCAN+rVV10 elastic constants in VASP, 6 runs (96 to 103 atoms): 820 to 3,061 s each on 16 vCPUs (AMD EPYC, Intel Xeon).", "HSE06 levels in VASP, 4 runs (96 to 103 atoms): 283 to 491 s each on 16 vCPUs (AMD EPYC, Intel Xeon).", "r²SCAN optical spectrum in VASP, 4 runs (96 to 103 atoms): 450 to 1,815 s each on 16 vCPUs (AMD EPYC).", "r²SCAN response to a field in VASP (again, by damped steps, as the Born charges had missed their sum rule) (96 atoms): 4,203 s on 16 vCPUs (AMD EPYC).", "melt and quench on the learned potential PET-MAD-S 1.6 (96 atoms): 4,670 s on 4 vCPUs (Intel Xeon)."]}